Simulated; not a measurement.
{"formula": "ZnSiP", "space_group": "Cm", "property": "optical response and colour of a metal", "method": {"name": "r²SCAN+rVV10", "program": "dft", "known_error": "In our tests on 21 metals, its reflectance near 633 nm missed the measured one by 4 percentage points in the median, but by 19 to 28 in copper, TiN and AuAl₂, and in an earlier test by 38 in VN."}, "notes": ["The spectrum is that of independent particles, without local fields or spin–orbit coupling. The free electrons' damping isn't calculated, but taken as 0.1 eV. The transitions between bands are smeared by 0.1 eV, and their lifetimes, which would smooth peaks and dips, are left out.", "A reflectance is a flat surface's at normal incidence, and the colour is that of its mirror reflection in daylight. They and ε are means over polarisations. The film is free-standing and has that mean ε, and the sunlight is AM1.5G. The sphere is far smaller than the wavelength, and a value for a range is a mean over photon energy."], "caution": "Some of these results are doubtful; see the notes after them.", "values": {"unscreened_plasma_energy_of_free_electrons_eV": null, "polarisation_of_plasmon_and_onset": "none, as they are those of the mean ε", "lowest_plasmon_eV": null, "interband_onset_eV": 1.69, "reflectance_percent": {"450 nm": 40, "550 nm": 35, "633 nm": 35, "650 nm": 35}, "permittivity_at_633_nm": {"ε1": 15, "ε2": 1.9}, "interband_ε2": {"0.5 eV": 0.3, "0.75 eV": 0.84, "1 eV": 0.86, "1.25 eV": 0.75, "1.5 eV": 0.9, "2 eV": 2.3, "3 eV": 8.8, "5 eV": 18}, "colour_CIELAB": {"L*": 67, "a*": 1, "b*": -5, "C*": 5}, "sunlight_absorbed_by_an_opaque_piece_percent": 66, "daylight_through_a_10_nm_film_percent": 51, "width_of_hyperbolic_range_eV": 0.0, "absorption_of_a_small_sphere_in_water_um2_per_um3": {"400 to 700 nm": 2.7, "700 to 1350 nm": 0.5}, "mean_interband_ε2_from_800_to_2500_nm": 0.77}, "structure": {"cell": {"a": 6.799, "b": 3.974, "c": 8.455, "beta": 98.24}, "sites": [["Zn", "2a", 0, 0, 0], ["Zn", "2a", 0.4531, 0, 0.7326], ["Si", "2a", 0.0398, 0, 0.4138], ["Si", "2a", 0.6897, 0, 0.322], ["P", "2a", 0.1095, 0, 0.6837], ["P", "2a", 0.6739, 0, 0.0504]], "relaxed_in": "r²SCAN+rVV10", "starting_structure": "a calculated one from the Alexandria database"}, "ground_state": {"method": "r²SCAN+rVV10", "program": "dft", "energy_above_hull_meV_per_atom": 96, "magnetic_order": "none"}, "notes_on_the_results": {"notes": ["In this method it is a semimetal, whose few free carriers depend on how the Fermi level is smeared. Their plasma energy comes out about 0.7 eV (1.0 along b, 0.6 at 4° from c and 0.5 nearly perpendicular to the bc plane), which is too rough to count as a value, and the plasmon gets none either.", "Up to 8 eV, the mean ε₂ of the transitions between bands has a local peak of 28 at 4.0 eV. It first reaches 1 at 1.69 eV.", "At 633 nm, depending on the polarisation, the reflectance runs from 34 to 37%, a contrast of 4 points by the unrounded values.", "The absorption of a small sphere of it in water has no strong, clear peak between 0.5 and 5 eV, but rises to 29 μm² per μm³ by 5 eV. The sphere's plasmon needs ε₁ near −3.5 and a small ε₂.", "From 4.08 eV to 5.03 eV, ε₁ is negative for one polarisation and positive for another. But to count as hyperbolic it has to be larger in size than ε₂ in both, and no such range is 0.05 eV wide. Within that stretch it comes nearest at 4.47 eV, where ε is −7.8 + 23i perpendicular to the ab plane and 6.2 + 18i along a."]}, "run_times": {"this_property": ["r²SCAN+rVV10 single point with independent-particle optics (6 atoms, 540 k-points, 56 bands, k·p interpolation between the k-points): 78 s on 4 vCPUs (AMD EPYC)."]}}